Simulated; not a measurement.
{"formula": "BaBiSbO6", "space_group": "P-31c", "property": "point defect", "of": {"defect": "Bi on Sb's site"}, "method": {"name": "HSE06 supercell at one k-point, with the atoms held where r²SCAN left them after a search in PBEsol, and corrected for its size", "program": "VASP 6.6.1, with our DFT code for the band gap and the permittivities, and pydefect 0.10.1 for the correction"}, "notes": ["Charges from +2 to −2 were calculated, in a supercell of 54 atoms whose images lie 9.5 Å apart. There, at one mean-value k-point, away from Γ, VASP relaxed 15 defect structures with PBEsol, and then, with r²SCAN, the best at each charge that the defect held. A relaxation stops, often at its first step in the second functional, once it is predicted to gain under 4 meV more in the first or 8 meV in the second, and that gain is counted. One that runs out of steps may have up to 50 meV left. The size correction (after Kumagai and Oba) uses a static permittivity of 8.1 to 11.6 by axis.", "An electron that might trap itself beside it wasn't sought.", "The remaining notes are on the crystal's structure and ground state.", "The gap in r²SCAN is typically 20 to 30% too narrow, by our tests."], "caution": "Some of these results are doubtful; see the notes after them.", "structure": {"cell": {"a": 5.469, "c": 11.574}, "sites": [["Ba", "2b", 0, 0, 0], ["Bi", "2c", "1/3", "2/3", 0.25], ["Sb", "2d", "2/3", "1/3", 0.25], ["O", "12i", 0.0149, 0.39, 0.6507]], "relaxed_in": "r²SCAN", "starting_structure": "a calculated one from the Alexandria database"}, "values": {"stable_charges": null, "transition_levels": null}, "ground_state": {"method": "r²SCAN", "program": "our DFT code", "energy_above_hull_meV_per_atom": 3, "magnetic_order": "none"}, "notes_on_the_results": {"notes": ["VASP then ran HSE06 on two of the defect's structures and on the perfect cell, with the atoms held. Those are the states that were stable in r²SCAN or might become so, and the hybrid hasn't tested any other charge. The valence-band top is the perfect cell's highest level, moved by r²SCAN's step from its k-point to the true top, and the gap of 3.4 eV is HSE06's by our DFT code. These values leave out spin–orbit coupling, which widens the ground state's gap by 0.03 eV.", "Its levels in HSE06 aren't settled, since the study in r²SCAN, with self-interaction taken out, traps a hole on it, and the hybrid binds it less than that study does, and by under 0.6 eV if at all, on a structure from that study.", "Counting from the valence-band top, the study from r²SCAN's energies, in the same gap, has (+1/0) at 0.59 eV. That study's energy at a charge of +1 isn't plain r²SCAN's, whose self-interaction tends to spread a carrier. The trapped hole's energy is taken from its orbital, as calculated in the same structure without that carrier. Not all of that study's levels are settled.", "These further numbers aren't settled. By HSE06's own states, at +1 and 0, (+1/0) lies 0.28 eV above the valence-band top."], "on_the_method": {"known_error": "This sort of defect wasn't checked systematically, but donors' levels deeper than 0.1 eV were 0.3 eV from measured ones on average, and anion vacancies' 0.5 eV."}}, "run_times": {"this_property": ["Our DFT code, r²SCAN single point (18 atoms, 48 k-points): 9 s on 4 vCPUs (AMD EPYC).", "Our DFT code, HSE06 single point with band energies (18 atoms, 48 k-points, bands at 1 k-point): 61 s on 16 vCPUs (AMD EPYC).", "Our DFT code, r²SCAN single point with band energies (18 atoms, 75 k-points, bands at 4 k-points): 12 s on 4 vCPUs (AMD EPYC).", "Our DFT code, r²SCAN DFPT Γ-point phonons, permittivity and Born charges with their ground state (18 atoms, 75 k-points, further k-points of its own for the field's response): 55 s on 16 vCPUs (AMD EPYC).", "pydefect, finite-size charge corrections, 19 runs: 2 to 5 s each on 4 vCPUs, summing to 52 s.", "Its runs, timed or not, include those on the perfect crystal, and the semilocal search for the defect's structures."]}}